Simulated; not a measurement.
{"formula": "C14H12F2MgO6", "space_group": "P2_1/c", "property": "effective masses", "method": {"name": "r²SCAN+rVV10 without spin–orbit coupling or phonons, as the bare bands' conductivity masses, averaged over each edge's carriers at 300 K", "program": "The DFT code and BoltzTraP2 26.3.1"}, "notes": ["The layers lie in the bc plane.", "A carrier's mass is the harmonic mean over directions.", "The distance to the next band is the least at one k-point, among the states within 0.1 eV of the edge.", "A density-of-states mass gives the effective density of states at 300 K, and can lie under the conductivity mass where a band isn't parabolic.", "Values are capped at 50 mₑ. A heavier mass is only rough, and the interpolation's noise can make it far too light.", "Coordinates of k are in the reciprocal axes of the conventional cell.", "The remaining notes are on the crystal's structure and ground state.", "The gap in r²SCAN+rVV10 is typically 20 to 30% too narrow, by our tests."], "caution": "Some of these results are doubtful; see the notes after them.", "structure": {"cell": {"a": 14.773, "b": 6.618, "c": 7.112, "beta": 100.89}, "sites": [["Mg", "2a", 0, 0, 0], ["H", "4e", 0.0306, 0.143, 0.4038], ["H", "4e", 0.0747, 0.1289, 0.621], ["H", "4e", 0.2085, 0.1208, 0.9164], ["H", "4e", 0.2522, 0.0162, 0.3881], ["H", "4e", 0.3735, 0.1666, 0.08], ["H", "4e", 0.4163, -0.0293, 0.561], ["C", "4e", 0.1254, 0.7298, 0.287], ["C", "4e", 0.2217, 0.7005, 0.3893], ["C", "4e", 0.2549, 0.5073, 0.4438], ["C", "4e", 0.2794, 0.6322, 0.9308], ["C", "4e", 0.3455, 0.4807, 0.5353], ["C", "4e", 0.3699, 0.6559, 0.0251], ["C", "4e", 0.4008, 0.6506, 0.5738], ["O", "4e", 0.0649, 0.2207, 0.5116], ["O", "4e", 0.0687, 0.5816, 0.2813], ["O", "4e", 0.103, 0.6035, 0.7092], ["F", "4e", 0.4887, 0.6265, 0.6662]], "relaxed_in": "r²SCAN+rVV10", "starting_structure": "a measured one from the Crystallography Open Database"}, "values": {"electron_mass_mₑ": 8.2, "electron_masses_by_direction_mₑ": {"along b": 5.4, "at 22° from c": 8.1, "at 6° from [101]": 17}, "electron_mass_within_layers_mₑ": 6.7, "electron_density_of_states_mass_mₑ": 7.1, "effective_density_of_conduction_states_at_300_K_per_cm3": 4.7e+20, "conduction_bottom_at": "zone-boundary point k = (0.5, 0, 0)", "distance_to_the_next_conduction_band_eV": 0.0, "hole_mass_mₑ": 37, "hole_masses_by_direction_mₑ": {"along c": 19, "along b": 42, "normal to the bc plane": "over 50"}, "hole_mass_within_layers_mₑ": 26, "hole_density_of_states_mass_mₑ": 17, "effective_density_of_valence_states_at_300_K_per_cm3": 1.7e+21, "valence_top_at": "near k = (0.31, 0, −0.25)", "distance_to_the_next_valence_band_eV": 0.0}, "ground_state": {"method": "r²SCAN+rVV10", "program": "dft", "energy_above_hull_meV_per_atom": 216, "magnetic_order": "none"}, "notes_on_the_results": {"notes": ["Holes, whose edge lies at a point near k = (0.31, 0, −0.25): 19.2 mₑ along c, 42.4 along b and 170 normal to the bc plane, with a harmonic mean of 36.8. Within the layers the mass runs from 19.2 mₑ along c to 42.4 along b, with a harmonic mean of 26.5. Their density-of-states mass, with all bands and valleys, is 16.7 mₑ. At the edge's own wavevector, the next band lies 0.09 eV lower. Among the states within 0.1 eV of the edge, that vertical distance falls to zero.", "The interpolation failed our checks on a uniform k-mesh of 105 points, so these masses are from one of 224, with any finer points near the band edges."], "on_the_method": {"known_error": "We have no test on bands as narrow as its electrons' and holes', whose masses depend strongly on the functional, and whose real carriers often hop as small polarons."}}, "run_times": {"this_property": ["r²SCAN+rVV10 single point with band energies, 12 runs (70 atoms, 18 k-points): from 8 s (bands at 1 k-point) to 2.1 min (bands at 320 k-points) on 16 vCPUs, summing to 9.8 min.", "BoltzTraP2, band interpolation and Boltzmann transport (70 atoms, 10 bands, 58 irreducible k-points): 3 s on 4 vCPUs (AMD EPYC).", "BoltzTraP2, band interpolation and Boltzmann transport (70 atoms, 10 bands, 833 irreducible k-points): 39 s on 32 vCPUs (AMD EPYC).", "Together these used 3.0 vCPU-hours."]}}